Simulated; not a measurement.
{"formula": "LaFe4B4", "space_group": "P4_2/n", "property": "Bader charges", "method": {"name": "r²SCAN, with Bader's analysis of the density", "program": "our DFT code", "known_error": "In our tests on over 100 crystals, our DFT code's and VASP's mean charges of an element differed by 0.01 e in the median, and by about 0.3 e at most, in perchlorates, where our DFT code's match a calculation with all the electrons."}, "notes": ["A Bader charge is not an oxidation state: in a salt it's usually smaller, and in an alloy it also counts how the atoms share the space.", "Our own script averages the atoms' charges, and gives any maximum of the density on a bond between two like atoms of a non-metal or metalloid to those atoms.", "Electrons between the atoms, as in an electride, count as an atom's unless the density has a maximum there.", "The remaining notes are on the crystal's structure and ground state.", "r²SCAN puts the magnetic metals Cr, Fe and Co too low in energy beside many of their compounds, so one that has been made can seem unstable, most of all where that element is among its competing phases.", "r²SCAN can give a metal moments that are too large, or that the real one lacks, and can choose the wrong order."], "structure": {"origin_choice": 2, "cell": {"a": 7.187, "c": 3.865}, "sites": [["La", "2a", 0.25, 0.25, 0.25], ["Fe", "8g", 0.1165, 0.6332, 0.1347], ["B", "8g", 0.0513, 0.9173, 0.1382]], "relaxed_in": "r²SCAN", "starting_structure": "a calculated one from the Alexandria database"}, "values": {"mean_charges_e": {"La": 1.54, "Fe": 0.3, "B": -0.69}, "mean_basin_volumes_Å3": {"La": 18.9, "Fe": 10.5, "B": 9.7}}, "ground_state": {"method": "r²SCAN", "program": "our DFT code", "energy_above_hull_meV_per_atom": 69, "magnetic_order": "antiferromagnetic"}, "run_times": {"this_property": ["Our DFT code, r²SCAN single point with Bader charges (36 atoms, 256 k-points, spin-polarised): 1.7 min on 16 vCPUs (AMD EPYC)."]}}